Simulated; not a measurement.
{"formula": "FeP4O12", "space_group": "Pnma", "property": "band gap", "method": {"name": "HSE06, without phonons or spin–orbit coupling", "program": "dft", "known_error": "In our tests on 44 magnetic insulators of 3d metals, HSE06 missed the measured gap, mostly an edge of absorption, by 0.7 eV on average, and was usually too wide."}, "notes": ["Whether the gap is direct is judged in the zone of the magnetic cell, which is twice as large as the crystal's primitive cell and folds its bands.", "Excitations within a partly filled d shell can absorb light far below this gap.", "The remaining notes are on the crystal's structure and ground state.", "r²SCAN+U can choose the wrong magnetic order, or give one to a crystal that really has none."], "structure": {"cell": {"a": 9.29, "b": 9.068, "c": 10.259}, "sites": [["Fe", "4c", 0.0141, 0.25, 0.2067], ["P", "4c", 0.2336, 0.25, 0.4837], ["P", "4c", 0.3081, 0.25, 0.8884], ["P", "8d", 0.2088, 0.5489, 0.6094], ["O", "4c", 0.1297, 0.25, 0.3733], ["O", "4c", 0.152, 0.25, 0.8511], ["O", "4c", 0.39, 0.25, 0.7631], ["O", "4c", 0.3899, 0.25, 0.452], ["O", "8d", 0.1071, 0.5884, 0.7158], ["O", "8d", 0.1379, 0.0939, 0.1246], ["O", "8d", 0.1468, 0.6128, 0.474], ["O", "8d", 0.1935, 0.1205, 0.5818]], "relaxed_in": "r²SCAN+U (U = 2.5 eV on Fe)", "starting_structure": "a calculated one from the Alexandria database"}, "values": {"band_gap_eV": 2.69, "gap_type": "direct", "least_direct_gap_eV": 2.69, "sizes_of_the_largest_moments_within_atomic_spheres_μB": {"Fe": 4.16, "O": 0.39}}, "ground_state": {"method": "r²SCAN+U", "program": "dft", "energy_above_hull_meV_per_atom": 88, "band_gap_eV": 1.29, "magnetic_order": "antiferromagnetic"}, "run_times": {"this_property": ["HSE06 single point with band energies (136 atoms, 2 k-points, bands at 1 k-point, spin-polarised): 1.8 min on 32 vCPUs (Intel Xeon)."]}}